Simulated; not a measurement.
{"formula": "BaAgIn3", "space_group": "Cmcm", "property": "Bader charges", "method": {"name": "r²SCAN, with Bader's analysis of the density", "program": "our DFT code", "known_error": "In our tests on over 100 crystals, our DFT code's and VASP's mean charges of an element differed by 0.01 e in the median, and by about 0.3 e at most, in perchlorates, where our DFT code's match a calculation with all the electrons."}, "notes": ["Sites are numbered by element in the order of the structure's list, and are given only where an element's atoms differ by 0.05 e or more.", "A Bader charge is not an oxidation state: in a salt it's usually smaller, and in an alloy it also counts how the atoms share the space.", "Our own script averages the atoms' charges, and gives any maximum of the density on a bond between two like atoms of a non-metal or metalloid to those atoms.", "Electrons between the atoms, as in an electride, count as an atom's unless the density has a maximum there."], "structure": {"cell": {"a": 6.825, "b": 12.206, "c": 6.778}, "sites": [["Ba", "4c", 0, 0.2494, 0.25], ["Ag", "4c", 0, 0.8704, 0.25], ["In", "4c", 0, 0.6437, 0.25], ["In", "8e", 0.2441, 0, 0]], "relaxed_in": "r²SCAN", "starting_structure": "a calculated one from the Open Quantum Materials Database"}, "values": {"mean_charges_e": {"Ba": 1.26, "Ag": -0.67, "In": -0.2}, "charges_of_unlike_sites_e": {"In1": -0.37, "In2": -0.11}, "mean_basin_volumes_Å3": {"Ba": 29.0, "Ag": 26.7, "In": 28.5}}, "ground_state": {"method": "r²SCAN", "program": "our DFT code", "energy_above_hull_meV_per_atom": 0, "magnetic_order": "none"}, "run_times": {"this_property": ["Our DFT code, r²SCAN single point with Bader charges (10 atoms, 300 k-points): 32 s on 4 vCPUs (AMD EPYC)."]}}